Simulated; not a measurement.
{"series": "Ir through monolayer h-BN with no defect, under biaxial tension", "what_changes": "the strain", "about": "These values are gathered from the members' own records, and the series may have further members that aren't given here. A pair of members is compared in the methods that have both. The methods disagree on it if two put it in opposite orders, each by more than any stated margin, and it's otherwise too close to tell if one is within that margin. Signs are counted likewise. A percentage is null where the mean size is within the margin. Agreement between methods doesn't show that they're right.", "quantities": [{"quantity": "the barrier for one neutral atom to pass through, from where it lands on the upper face (0 where it falls into the opening; a low one can hide a deep trap, as it leaves out the energy to get away), in eV", "methods_and_checks": ["Plane-wave PAW DFT in our DFT code, on a neutral, free-standing sheet. r²SCAN+rVV10 (in TaS₂ and NbS₂, rev-vdW-DF2) relaxed the minima and paths, which the learned potential PET-MAD-S 1.6 proposed, and the other functionals are single points at its structures. The barriers are unchecked, as we found no measured one for a metal's passage through a known opening. Against related measurements, mostly on supported sheets or bulk crystals, r²SCAN+rVV10 missed two of our marks. Taking a top under the free atom's energy plus 0.3 eV as passable, it gave 4 of 5 reported outcomes (3 of them inferred with DFT's help), but not the only one that was blocked, Au at bilayer silica. For K on graphene it gave a binding 46% (0.46 eV) stronger, and a height just over 7% lower, than those on graphite, against marks of 25% and 7%. It met our marks on 6 bond lengths in graphene's holes (1.2% off on average; 4 are EXAFS fits of N-doped carbon powders) and on adatoms' sites and magnetism (5 of 6 right, but not Co's site). The search can miss a lower path or minimum. A second one, with other random starts and twice the effort, moved 5 of 58 random cases' barriers by over 0.1 eV: one down by 0.4 eV (53%), and four up by 8 to 14%. Another learned potential led DFT to a barrier over 0.1 eV lower in 2 of 27 (by 4 to 5%), and to such a deeper minimum in 1 of 28 (by 7% of its binding). Cells about twice as large moved 10 barriers by 0.05 eV on average (1.5% of their mean, but 45% of the smallest), and their binding energies by up to 7%, though the cases that depend most on the k-mesh weren't among them. In 4 cases VASP, on the same structures, differed by up to 0.02 eV in the barrier (at most 8%) and up to 0.13 eV in the binding energy (29% of that one)."], "members": [{"member": "0%", "note": "In r²SCAN+rVV10 the cell's moment is 3 μB at the upper landing and 1 at the top, so the barrier assumes that the spin changes freely on the way.", "r²SCAN+rVV10": 5.9, "HSE06+rVV10": 6.25, "rev-vdW-DF2": 5.2, "RPBE": 5.0}, {"member": "2%", "note": "In r²SCAN+rVV10 the cell's moment is 3 μB at the upper landing and 1 at the top, so the barrier assumes that the spin changes freely on the way.", "r²SCAN+rVV10": 4.39, "HSE06+rVV10": 4.57, "rev-vdW-DF2": 3.98, "RPBE": 4.09}, {"member": "4%", "r²SCAN+rVV10": 3.49, "HSE06+rVV10": 3.71, "rev-vdW-DF2": 3.55, "RPBE": 3.79}, {"member": "6%", "r²SCAN+rVV10": 2.09, "HSE06+rVV10": 2.16, "rev-vdW-DF2": 2.3, "RPBE": 2.71}], "agreement": {"margin": 0.1, "all methods": {"on_each_member's_sign": {"agree": 4, "disagree": 0}, "on_each_pair's_order": {"agree": 6, "disagree": 0}}, "HSE06+rVV10 against r²SCAN+rVV10": {"on_each_member's_sign": {"agree": 4, "disagree": 0}, "on_each_pair's_order": {"agree": 6, "disagree": 0}, "mean_difference": 0.205, "mean_absolute_difference_as_percent_of_the_mean_size": 5.2, "mean_absolute_difference_in_changes_between_members_as_percent_of_their_mean_size": 7.1}, "rev-vdW-DF2 against r²SCAN+rVV10": {"on_each_member's_sign": {"agree": 4, "disagree": 0}, "on_each_pair's_order": {"agree": 6, "disagree": 0}, "mean_difference": -0.21, "mean_absolute_difference_as_percent_of_the_mean_size": 8.7, "mean_absolute_difference_in_changes_between_members_as_percent_of_their_mean_size": 26.0}, "RPBE against r²SCAN+rVV10": {"on_each_member's_sign": {"agree": 4, "disagree": 0}, "on_each_pair's_order": {"agree": 6, "disagree": 0}, "mean_difference": -0.07, "mean_absolute_difference_as_percent_of_the_mean_size": 13.4, "mean_absolute_difference_in_changes_between_members_as_percent_of_their_mean_size": 41.8}}}, {"quantity": "the atom's binding energy in the deepest minimum that was found at the opening with the sheet's atoms in their places, from the free atom (positive where it binds), in eV", "methods_and_checks": ["Plane-wave PAW DFT in our DFT code, on a neutral, free-standing sheet. r²SCAN+rVV10 (in TaS₂ and NbS₂, rev-vdW-DF2) relaxed the minima and paths, which the learned potential PET-MAD-S 1.6 proposed, and the other functionals are single points at its structures. The barriers are unchecked, as we found no measured one for a metal's passage through a known opening. Against related measurements, mostly on supported sheets or bulk crystals, r²SCAN+rVV10 missed two of our marks. Taking a top under the free atom's energy plus 0.3 eV as passable, it gave 4 of 5 reported outcomes (3 of them inferred with DFT's help), but not the only one that was blocked, Au at bilayer silica. For K on graphene it gave a binding 46% (0.46 eV) stronger, and a height just over 7% lower, than those on graphite, against marks of 25% and 7%. It met our marks on 6 bond lengths in graphene's holes (1.2% off on average; 4 are EXAFS fits of N-doped carbon powders) and on adatoms' sites and magnetism (5 of 6 right, but not Co's site). The search can miss a lower path or minimum. A second one, with other random starts and twice the effort, moved 5 of 58 random cases' barriers by over 0.1 eV: one down by 0.4 eV (53%), and four up by 8 to 14%. Another learned potential led DFT to a barrier over 0.1 eV lower in 2 of 27 (by 4 to 5%), and to such a deeper minimum in 1 of 28 (by 7% of its binding). Cells about twice as large moved 10 barriers by 0.05 eV on average (1.5% of their mean, but 45% of the smallest), and their binding energies by up to 7%, though the cases that depend most on the k-mesh weren't among them. In 4 cases VASP, on the same structures, differed by up to 0.02 eV in the barrier (at most 8%) and up to 0.13 eV in the binding energy (29% of that one)."], "members": [{"member": "0%", "r²SCAN+rVV10": 1.06, "HSE06+rVV10": 0.9, "rev-vdW-DF2": 0.99, "RPBE": 0.23}, {"member": "2%", "r²SCAN+rVV10": 1.19, "HSE06+rVV10": 1.01, "rev-vdW-DF2": 1.11, "RPBE": 0.36}, {"member": "4%", "r²SCAN+rVV10": 1.32, "HSE06+rVV10": 1.29, "rev-vdW-DF2": 1.57, "RPBE": 0.77}, {"member": "6%", "r²SCAN+rVV10": 1.51, "HSE06+rVV10": 1.46, "rev-vdW-DF2": 1.74, "RPBE": 0.96}], "agreement": {"margin": 0.1, "all methods": {"on_each_member's_sign": {"agree": 4, "disagree": 0}, "on_each_pair's_order": {"agree": 6, "disagree": 0}}, "HSE06+rVV10 against r²SCAN+rVV10": {"on_each_member's_sign": {"agree": 4, "disagree": 0}, "on_each_pair's_order": {"agree": 6, "disagree": 0}, "mean_difference": -0.105, "mean_absolute_difference_as_percent_of_the_mean_size": 8.3, "mean_absolute_difference_in_changes_between_members_as_percent_of_their_mean_size": 37.8}, "rev-vdW-DF2 against r²SCAN+rVV10": {"on_each_member's_sign": {"agree": 4, "disagree": 0}, "on_each_pair's_order": {"agree": 6, "disagree": 0}, "mean_difference": 0.0825, "mean_absolute_difference_as_percent_of_the_mean_size": 12.4, "mean_absolute_difference_in_changes_between_members_as_percent_of_their_mean_size": 87.2}, "RPBE against r²SCAN+rVV10": {"on_each_member's_sign": {"agree": 4, "disagree": 0}, "on_each_pair's_order": {"agree": 6, "disagree": 0}, "mean_difference": -0.69, "mean_absolute_difference_as_percent_of_the_mean_size": 54.3, "mean_absolute_difference_in_changes_between_members_as_percent_of_their_mean_size": 75.7}}}]}